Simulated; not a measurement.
{"formula": "Ac2Ni2Se", "space_group": "R-3m", "property": "relaxed structure and formation energy", "method": {"name": "r²SCAN+rVV10", "program": "dft", "known_error": "On compounds with a large volume per atom in our tests, it missed measured formation enthalpies by 0.06 eV per atom and volumes by 1.7% on average."}, "notes": ["A learned potential took the relaxation's first steps, and DFT finished it. No distortion of lower symmetry was looked for, except any that an order of spins or orbitals brings, so the crystal may be unstable against one.", "The values with spin–orbit coupling rest on a further run, with no atom moved and the spins started along c. All the others leave it out.", "The hull is built from a list of measured and predicted phases of these elements, in the same method. Most of those were relaxed by a learned potential and then loosely by DFT, which in a few left the potential's cell as it was.", "In our tests the cohesive energies of 22 transition metals missed by 0.4 eV per atom on average, and a compound carries its elements' errors in proportion.", "The states at the Fermi level are averaged over about 0.1 eV.", "The formation energy is relative to fcc Ac, ferromagnetic fcc Ni and trigonal Se.", "Our list of phases has no other structure of this formula, so none was compared.", "Actinium has no stable isotope, so this crystal is radioactive."], "caution": "Some of these results are doubtful; see the notes after them.", "structure": {"cell": {"a": 4.18, "c": 24.891}, "sites": [["Ac", "6c", 0, 0, 0.4189], ["Ni", "6c", 0, 0, 0.1679], ["Se", "3a", 0, 0, 0]], "relaxed_in": "r²SCAN+rVV10", "before_relaxation": {"source": "a guess, made by putting other elements into another crystal's structure, and relaxing or resizing it with learned potentials", "space_group": "R-3m", "cell": {"a": 4.232, "c": 24.735}, "sites": [["Ac", "6c", 0, 0, 0.4199], ["Ni", "6c", 0, 0, 0.1683], ["Se", "3a", 0, 0, 0]]}}, "values": {"formation_energy_eV_per_atom": -0.998, "energy_above_hull_meV_per_atom": 0, "cohesive_energy_eV_per_atom": 5.04, "band_gap_eV": 0.0, "states_at_fermi_level_per_eV_per_atom": 0.82, "unenhanced_sommerfeld_coefficient_mJ_per_K2_per_mol_of_atoms": 1.94, "density_g_per_cm3": 8.6, "volume_Å3_per_atom": 25.11, "magnetic_order": "ferromagnetic", "kind_of_order_is_decided_in_this_method": false, "net_moment_μB_per_formula_unit": 0.34, "formation_energy_with_spin_orbit_eV_per_atom": -1.004, "band_gap_with_spin_orbit_eV": 0.0, "states_at_fermi_level_with_spin_orbit_per_eV_per_atom": 0.85, "dimensions_of_bonding": 3, "is_polar": false, "nearest_neighbours_Å": {"Ni–Ni": 2.41, "Ac–Ni": 3.13, "Ac–Se": 3.22}, "neighbours": {"Ac": "6 Ni (3 at 3.13 and 3 at 3.17 Å), 3 Se at 3.22 Å and 7 Ac (1 at 4.04 and 6 at 4.18 Å)", "Ni": "3 Ni at 2.41 Å and 6 Ac (3 at 3.13 and 3 at 3.17 Å)", "Se": "6 Ac at 3.22 Å [SeAc₆ octahedron, angles 81 to 99°]"}, "lowest_mixture_of_other_formulas": [{"formula": "AcNi2", "space_group": "P6/mmm", "share_of_atoms": 0.6, "formation_energy_eV_per_atom": -0.198, "structure_is_from": "OQMD"}, {"formula": "AcSe", "space_group": "Fm-3m", "share_of_atoms": 0.4, "formation_energy_eV_per_atom": -2.166, "structure_is_by_analogy": true}], "energy_above_that_mixture_meV_per_atom": -13}, "notes_on_the_results": {"notes": ["Another state ties with parallel spins, which are shown by convention.", "Through its 3 Se, Ac shares edges with 3 Ac, and corners with 9 Ac (Ac–Se–Ac 81 to 180°). That count leaves out Ni.", "The relaxed crystal is itself among the listed phases, one built by analogy with a form of Pr₂Ni₂Se.", "The magnetic order is undecided, since the lowest states are too close to rank with confidence. DFT often gives a metal weak moments that the real one lacks, so this one's may not be real."]}, "run_times": {"relaxation_and_ground_state": ["The learned potential PET-OMat, first guess at the structure, which DFT may not use (5 atoms): 8 s on 4 vCPUs (AMD EPYC).", "r²SCAN+rVV10 single point, 10 runs: from 24 s (5 atoms, 338 k-points, light settings) to 1.8 min (5 atoms, 722 k-points, spin-polarised) on 4 vCPUs (Intel Xeon), summing to 10 min.", "r²SCAN+rVV10 single point, 6 runs (10 atoms, spin-polarised): from 19 s to 76 s (both of those: 196 k-points, light settings) on 16 vCPUs, summing to 4.4 min.", "r²SCAN+rVV10 relaxation, 6 runs: from 34 s (5 atoms, 392 k-points, 4 steps) to 3.1 min (10 atoms, 361 k-points, spin-polarised, 4 steps) on 16 vCPUs, summing to 8.9 min.", "r²SCAN+rVV10 single point with band energies (5 atoms, 722 k-points, bands at 213 k-points, spin-polarised): 76 s on 16 vCPUs (Intel Xeon).", "r²SCAN+rVV10 single point with density of states (5 atoms, 196 k-points, 1,568-point k-mesh for the density of states, spin-polarised): 35 s on 16 vCPUs (Intel Xeon).", "r²SCAN+rVV10+SOC single point with density of states (5 atoms, 196 k-points, 1,568-point k-mesh for the density of states): 2.5 min on 16 vCPUs (Intel Xeon).", "Together these used 5.4 vCPU-hours."]}}